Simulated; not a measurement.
{"formula": "TaW7", "space_group": "P4/mmm", "property": "optical response and colour of a metal", "method": {"name": "r²SCAN", "program": "dft", "known_error": "In our tests on 21 metals, its reflectance near 633 nm missed the measured one by 4 percentage points in the median, but by 19 to 28 in copper, TiN and AuAl₂, and in an earlier test by 38 in VN."}, "notes": ["The spectrum is that of independent particles, without local fields or spin–orbit coupling. The free electrons' damping isn't calculated, but taken as 0.1 eV. The transitions between bands are smeared by 0.1 eV, and their lifetimes, which would smooth peaks and dips, are left out.", "A reflectance is a flat surface's at normal incidence, and the colour is that of its mirror reflection in daylight. They and ε are means over polarisations. The film is free-standing and has that mean ε, and the sunlight is AM1.5G. The sphere is far smaller than the wavelength, and a value for a range is a mean over photon energy.", "The lowest plasmon is taken as the first energy at which ε₁ rises through zero with an ε₂ under 2, or under 5 if that zero is sharp."], "values": {"unscreened_plasma_energy_of_free_electrons_eV": 6.35, "polarisation_of_plasmon_and_onset": "none, as they are those of the mean ε", "lowest_plasmon_eV": null, "interband_onset_eV": null, "reflectance_percent": {"450 nm": 52, "550 nm": 54, "633 nm": 58, "650 nm": 58}, "permittivity_at_633_nm": {"ε1": -0.94, "ε2": 25}, "interband_ε2": {"0.5 eV": 35, "0.75 eV": 24, "1 eV": 26, "1.25 eV": 30, "1.5 eV": 30, "2 eV": 24, "3 eV": 20, "5 eV": 19}, "plasmonic_quality_−ε1/ε2_at_633_nm": 0.04, "colour_CIELAB": {"L*": 79, "a*": 2, "b*": 2, "C*": 3}, "sunlight_absorbed_by_an_opaque_piece_percent": 38, "daylight_through_a_10_nm_film_percent": 20, "width_of_hyperbolic_range_eV": 0.0, "absorption_of_a_small_sphere_in_water_um2_per_um3": {"400 to 700 nm": 11, "700 to 1350 nm": 4.6}, "mean_interband_ε2_from_800_to_2500_nm": 28}, "structure": {"cell": {"a": 4.498, "c": 6.374}, "sites": [["Ta", "1a", 0, 0, 0], ["W", "1b", 0, 0, 0.5], ["W", "1c", 0.5, 0.5, 0], ["W", "1d", 0.5, 0.5, 0.5], ["W", "4i", 0, 0.5, 0.2524]], "relaxed_in": "r²SCAN", "starting_structure": "a calculated one from the Open Quantum Materials Database"}, "ground_state": {"method": "r²SCAN", "program": "dft", "energy_above_hull_meV_per_atom": 2, "magnetic_order": "none"}, "notes_on_the_results": {"notes": ["The free electrons' plasma energy is 6.35 eV (6.4 across c and 6.3 along c). The mean ε₁ first rises through zero at 2.07 eV, but with an ε₂ of 23 that is too damped to count as a plasmon. The mean ε has no plasmon up to 24 eV.", "Up to 8 eV, the mean ε₂ of the transitions between bands has local peaks of 31 at 1.4 eV and 25 at 5.5 eV. It is already over 1 at 0.3 eV, the lowest energy that is looked at, so no onset is given.", "The absorption of a small sphere of it in water has no strong, clear peak between 0.5 and 5 eV, but rises to 24 μm² per μm³ by 5 eV. The sphere's plasmon needs ε₁ near −3.5 and a small ε₂.", "From 1.97 eV to 2.09 eV, ε₁ is negative for one polarisation and positive for another. But to count as hyperbolic it has to be larger in size than ε₂ in both, and no such range is 0.05 eV wide. Within that stretch it comes nearest at 2.06 eV, where ε is −0.59 + 23i across c and 0.68 + 24i along c."]}, "run_times": {"this_property": ["r²SCAN single point with independent-particle optics (8 atoms, 490 k-points, 80 empty bands): 17 min on 4 vCPUs (AMD EPYC)."]}}